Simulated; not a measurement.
{"series": "recombinative desorption, as the cover of the other sites changes (reaction: H* + H* → H₂(g); crystal: Si₀.₅Ge₀.₅; face: (001)-2×1; strain: that of growth on Si; at the two atoms of one dimer (Ge–H and Ge–H))", "what_changes": "the cover of the other sites", "about": "These values are gathered from the members' own records, and the series may have further members that aren't given here. A pair of members is compared in the methods that have both. The methods disagree on it if two put it in opposite orders, each by more than any stated margin, and it's otherwise too close to tell if one is within that margin. Signs are counted likewise. A percentage is null where the mean size is within the margin. Agreement between methods doesn't show that they're right.", "quantities": [{"quantity": "the barrier from the lowest earlier minimum on the surface to the saddle, in eV", "methods_and_checks": [{"for": ["H"], "about": "Plane-wave PAW DFT on slabs in the DFT code, with no zero-point terms. A learned potential proposed the structures, r²SCAN+rVV10 converged them, and any other method is a single point on those. This sort of step missed our check against measurements. Against 6 measured barriers to the desorption of H₂ from Si, Ge and diamond, and of HCl and HBr from Ge, with zero-point terms added and the lowest of our mechanisms for each, r²SCAN+rVV10 was off by 0.33 eV on average (15% of their mean size), and too high in 4. On the same structures the error was 0.34 eV (15%) in HSE06-D3(BJ), 0.43 eV (19%) in rev-vdW-DF2, 0.49 eV (21%) in RPBE. Of 8 differences over 0.3 eV between those cases, r²SCAN+rVV10 had the right sign in 8, and was off by 0.63 eV (39%) on average. Most of the references rest on desorption peaks with an assumed prefactor, and are uncertain by about 15%. The largest misses, on diamond, are each for one mechanism. RPBE has no dispersion term, so can put a state that dispersion binds, as it does a large adsorbed molecule, far too high. The methods' agreement is therefore also counted without it. A value “on a cluster” is a hybrid's on the slab, corrected to the named method on a cluster that is cut from it, and so isn't independent of that hybrid's."}, {"for": ["none"], "about": "Plane-wave PAW DFT on slabs in the DFT code, with no zero-point terms. A learned potential proposed the structures, r²SCAN+rVV10 converged them, and any other method is a single point on those. This sort of step missed our check against measurements. Against 6 measured barriers to the desorption of H₂ from Si, Ge and diamond, and of HCl and HBr from Ge, with zero-point terms added and the lowest of our mechanisms for each, r²SCAN+rVV10 was off by 0.33 eV on average (15% of their mean size), and too high in 4. On the same structures the error was 0.34 eV (15%) in HSE06-D3(BJ), 0.43 eV (19%) in rev-vdW-DF2, 0.49 eV (21%) in RPBE. Of 8 differences over 0.3 eV between those cases, r²SCAN+rVV10 had the right sign in 8, and was off by 0.63 eV (39%) on average. Most of the references rest on desorption peaks with an assumed prefactor, and are uncertain by about 15%. The largest misses, on diamond, are each for one mechanism. RPBE has no dispersion term, so can put a state that dispersion binds, as it does a large adsorbed molecule, far too high. The methods' agreement is therefore also counted without it."}], "members": [{"member": "H", "note": "Its own record lists a doubt.", "r²SCAN+rVV10": 2.24, "HSE06-D3(BJ)": 2.26, "rev-vdW-DF2": 1.97, "RPBE": 2.01, "ωB97M-V on a cluster": 2.5}, {"member": "none", "note": "Its own record lists a doubt.", "r²SCAN+rVV10": 2.0, "HSE06-D3(BJ)": 2.0, "rev-vdW-DF2": 1.73, "RPBE": 1.76}], "agreement": {"margin": 0.03, "all methods but RPBE and ωB97M-V on a cluster": {"on_each_member's_sign": {"agree": 2, "disagree": 0}, "on_each_pair's_order": {"agree": 1, "disagree": 0}}, "all methods": {"on_each_member's_sign": {"agree": 2, "disagree": 0}, "on_each_pair's_order": {"agree": 1, "disagree": 0}}, "HSE06-D3(BJ) against r²SCAN+rVV10": {"on_each_member's_sign": {"agree": 2, "disagree": 0}, "on_each_pair's_order": {"agree": 1, "disagree": 0}, "mean_difference": 0.01, "mean_absolute_difference_as_percent_of_the_mean_size": 0.5, "mean_absolute_difference_in_changes_between_members_as_percent_of_their_mean_size": 8.3}, "rev-vdW-DF2 against r²SCAN+rVV10": {"on_each_member's_sign": {"agree": 2, "disagree": 0}, "on_each_pair's_order": {"agree": 1, "disagree": 0}, "mean_difference": -0.27, "mean_absolute_difference_as_percent_of_the_mean_size": 12.7, "mean_absolute_difference_in_changes_between_members_as_percent_of_their_mean_size": 0.0}, "RPBE against r²SCAN+rVV10": {"on_each_member's_sign": {"agree": 2, "disagree": 0}, "on_each_pair's_order": {"agree": 1, "disagree": 0}, "mean_difference": -0.235, "mean_absolute_difference_as_percent_of_the_mean_size": 11.1, "mean_absolute_difference_in_changes_between_members_as_percent_of_their_mean_size": 4.2}}}, {"quantity": "the largest rise on the whole way from the reactants to the products, any desorption included, in eV", "methods_and_checks": [{"for": ["H"], "about": "Plane-wave PAW DFT on slabs in the DFT code, with no zero-point terms. A learned potential proposed the structures, r²SCAN+rVV10 converged them, and any other method is a single point on those. This sort of step missed our check against measurements. Against 6 measured barriers to the desorption of H₂ from Si, Ge and diamond, and of HCl and HBr from Ge, with zero-point terms added and the lowest of our mechanisms for each, r²SCAN+rVV10 was off by 0.33 eV on average (15% of their mean size), and too high in 4. On the same structures the error was 0.34 eV (15%) in HSE06-D3(BJ), 0.43 eV (19%) in rev-vdW-DF2, 0.49 eV (21%) in RPBE. Of 8 differences over 0.3 eV between those cases, r²SCAN+rVV10 had the right sign in 8, and was off by 0.63 eV (39%) on average. Most of the references rest on desorption peaks with an assumed prefactor, and are uncertain by about 15%. The largest misses, on diamond, are each for one mechanism. RPBE has no dispersion term, so can put a state that dispersion binds, as it does a large adsorbed molecule, far too high. The methods' agreement is therefore also counted without it. A value “on a cluster” is a hybrid's on the slab, corrected to the named method on a cluster that is cut from it, and so isn't independent of that hybrid's."}, {"for": ["none"], "about": "Plane-wave PAW DFT on slabs in the DFT code, with no zero-point terms. A learned potential proposed the structures, r²SCAN+rVV10 converged them, and any other method is a single point on those. This sort of step missed our check against measurements. Against 6 measured barriers to the desorption of H₂ from Si, Ge and diamond, and of HCl and HBr from Ge, with zero-point terms added and the lowest of our mechanisms for each, r²SCAN+rVV10 was off by 0.33 eV on average (15% of their mean size), and too high in 4. On the same structures the error was 0.34 eV (15%) in HSE06-D3(BJ), 0.43 eV (19%) in rev-vdW-DF2, 0.49 eV (21%) in RPBE. Of 8 differences over 0.3 eV between those cases, r²SCAN+rVV10 had the right sign in 8, and was off by 0.63 eV (39%) on average. Most of the references rest on desorption peaks with an assumed prefactor, and are uncertain by about 15%. The largest misses, on diamond, are each for one mechanism. RPBE has no dispersion term, so can put a state that dispersion binds, as it does a large adsorbed molecule, far too high. The methods' agreement is therefore also counted without it."}], "members": [{"member": "H", "note": "Its own record lists a doubt.", "r²SCAN+rVV10": 2.24, "HSE06-D3(BJ)": 2.26, "rev-vdW-DF2": 1.97, "RPBE": 2.01, "ωB97M-V on a cluster": 2.5}, {"member": "none", "note": "Its own record lists a doubt.", "r²SCAN+rVV10": 2.0, "HSE06-D3(BJ)": 2.0, "rev-vdW-DF2": 1.73, "RPBE": 1.76}], "agreement": {"margin": 0.03, "all methods but RPBE and ωB97M-V on a cluster": {"on_each_member's_sign": {"agree": 2, "disagree": 0}, "on_each_pair's_order": {"agree": 1, "disagree": 0}}, "all methods": {"on_each_member's_sign": {"agree": 2, "disagree": 0}, "on_each_pair's_order": {"agree": 1, "disagree": 0}}, "HSE06-D3(BJ) against r²SCAN+rVV10": {"on_each_member's_sign": {"agree": 2, "disagree": 0}, "on_each_pair's_order": {"agree": 1, "disagree": 0}, "mean_difference": 0.01, "mean_absolute_difference_as_percent_of_the_mean_size": 0.5, "mean_absolute_difference_in_changes_between_members_as_percent_of_their_mean_size": 8.3}, "rev-vdW-DF2 against r²SCAN+rVV10": {"on_each_member's_sign": {"agree": 2, "disagree": 0}, "on_each_pair's_order": {"agree": 1, "disagree": 0}, "mean_difference": -0.27, "mean_absolute_difference_as_percent_of_the_mean_size": 12.7, "mean_absolute_difference_in_changes_between_members_as_percent_of_their_mean_size": 0.0}, "RPBE against r²SCAN+rVV10": {"on_each_member's_sign": {"agree": 2, "disagree": 0}, "on_each_pair's_order": {"agree": 1, "disagree": 0}, "mean_difference": -0.235, "mean_absolute_difference_as_percent_of_the_mean_size": 11.1, "mean_absolute_difference_in_changes_between_members_as_percent_of_their_mean_size": 4.2}}}, {"quantity": "the reaction energy, in eV", "methods_and_checks": [{"for": ["H"], "about": "Plane-wave PAW DFT on slabs in the DFT code, with no zero-point terms. A learned potential proposed the structures, r²SCAN+rVV10 converged them, and any other method is a single point on those. This sort of step missed our check against measurements. Against 6 measured barriers to the desorption of H₂ from Si, Ge and diamond, and of HCl and HBr from Ge, with zero-point terms added and the lowest of our mechanisms for each, r²SCAN+rVV10 was off by 0.33 eV on average (15% of their mean size), and too high in 4. On the same structures the error was 0.34 eV (15%) in HSE06-D3(BJ), 0.43 eV (19%) in rev-vdW-DF2, 0.49 eV (21%) in RPBE. Of 8 differences over 0.3 eV between those cases, r²SCAN+rVV10 had the right sign in 8, and was off by 0.63 eV (39%) on average. Most of the references rest on desorption peaks with an assumed prefactor, and are uncertain by about 15%. The largest misses, on diamond, are each for one mechanism. RPBE has no dispersion term, so can put a state that dispersion binds, as it does a large adsorbed molecule, far too high. The methods' agreement is therefore also counted without it. A value “on a cluster” is a hybrid's on the slab, corrected to the named method on a cluster that is cut from it, and so isn't independent of that hybrid's."}, {"for": ["none"], "about": "Plane-wave PAW DFT on slabs in the DFT code, with no zero-point terms. A learned potential proposed the structures, r²SCAN+rVV10 converged them, and any other method is a single point on those. This sort of step missed our check against measurements. Against 6 measured barriers to the desorption of H₂ from Si, Ge and diamond, and of HCl and HBr from Ge, with zero-point terms added and the lowest of our mechanisms for each, r²SCAN+rVV10 was off by 0.33 eV on average (15% of their mean size), and too high in 4. On the same structures the error was 0.34 eV (15%) in HSE06-D3(BJ), 0.43 eV (19%) in rev-vdW-DF2, 0.49 eV (21%) in RPBE. Of 8 differences over 0.3 eV between those cases, r²SCAN+rVV10 had the right sign in 8, and was off by 0.63 eV (39%) on average. Most of the references rest on desorption peaks with an assumed prefactor, and are uncertain by about 15%. The largest misses, on diamond, are each for one mechanism. RPBE has no dispersion term, so can put a state that dispersion binds, as it does a large adsorbed molecule, far too high. The methods' agreement is therefore also counted without it."}], "members": [{"member": "H", "note": "Its own record lists a doubt.", "r²SCAN+rVV10": 1.42, "HSE06-D3(BJ)": 1.42, "rev-vdW-DF2": 1.01, "RPBE": 0.87, "ωB97M-V on a cluster": 1.52}, {"member": "none", "note": "Its own record lists a doubt.", "r²SCAN+rVV10": 1.22, "HSE06-D3(BJ)": 1.19, "rev-vdW-DF2": 0.81, "RPBE": 0.66}], "agreement": {"margin": 0.03, "all methods but RPBE and ωB97M-V on a cluster": {"on_each_member's_sign": {"agree": 2, "disagree": 0}, "on_each_pair's_order": {"agree": 1, "disagree": 0}}, "all methods": {"on_each_member's_sign": {"agree": 2, "disagree": 0}, "on_each_pair's_order": {"agree": 1, "disagree": 0}}, "HSE06-D3(BJ) against r²SCAN+rVV10": {"on_each_member's_sign": {"agree": 2, "disagree": 0}, "on_each_pair's_order": {"agree": 1, "disagree": 0}, "mean_difference": -0.015, "mean_absolute_difference_as_percent_of_the_mean_size": 1.1, "mean_absolute_difference_in_changes_between_members_as_percent_of_their_mean_size": 15.0}, "rev-vdW-DF2 against r²SCAN+rVV10": {"on_each_member's_sign": {"agree": 2, "disagree": 0}, "on_each_pair's_order": {"agree": 1, "disagree": 0}, "mean_difference": -0.41, "mean_absolute_difference_as_percent_of_the_mean_size": 31.1, "mean_absolute_difference_in_changes_between_members_as_percent_of_their_mean_size": 0.0}, "RPBE against r²SCAN+rVV10": {"on_each_member's_sign": {"agree": 2, "disagree": 0}, "on_each_pair's_order": {"agree": 1, "disagree": 0}, "mean_difference": -0.555, "mean_absolute_difference_as_percent_of_the_mean_size": 42.0, "mean_absolute_difference_in_changes_between_members_as_percent_of_their_mean_size": 5.0}}}]}